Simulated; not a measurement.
{"formula": "CaMg3GeN4", "space_group": "Cm", "property": "point defect", "of": {"defect": "Er on Ca's site"}, "method": {"name": "HSE06 supercell at one k-point, with the atoms held where r²SCAN left them after a search in PBEsol, and corrected for its size, with the 4f electrons of Er held in the core, as many as Er³⁺ has", "program": "VASP 6.6.1, with our DFT code for the band gap and the permittivities, and pydefect 0.10.1 for the correction", "known_error": "This sort of defect wasn't checked systematically, but donors' levels deeper than 0.1 eV were 0.3 eV from measured ones on average, and anion vacancies' 0.5 eV; any level at which the 4f shell of Er gains or loses an electron is missing, and so is any charge that needs one."}, "notes": ["Charges from +1 to −1 were calculated, in a supercell of 72 atoms whose images lie 10.6 Å apart. There, at one mean-value k-point, away from Γ, VASP relaxed eleven defect structures with PBEsol, and then, with r²SCAN, the best at each charge that the defect held. A relaxation stops, often at its first step in the second functional, once it is predicted to gain under 4 meV more in the first or 8 meV in the second, and that gain is counted. One that runs out of steps may have up to 50 meV left. The size correction (after Kumagai and Oba) uses a static permittivity of 10.5 to 15.8 by axis.", "This Er has its usual valence at a charge of +1, so at −1 the last electrons may be trapped on the host's atoms beside it. Only the nearest neighbours are listed, so longer bonds may be left out.", "The remaining notes are on the crystal's structure and ground state.", "The gap in r²SCAN is typically 20 to 30% too narrow, by our tests."], "caution": "Some of these results are doubtful; see the notes after them.", "values": {"host_band_gap_eV": 2.32, "stable_charges": null, "transition_levels": [{"charges": "+1/-1", "above_valence_band_eV": null, "below_conduction_band_eV": null}]}, "structure": {"cell": {"a": 11.378, "b": 3.296, "c": 8.249, "beta": 131.99}, "sites": [["Ca", "2a", 0, 0, 0], ["Mg", "2a", 0.1413, 0, 0.7886], ["Mg", "2a", 0.3381, 0, 0.5367], ["Mg", "2a", 0.7895, 0, 0.152], ["Ge", "2a", 0.5856, 0, 0.3785], ["N", "2a", 0.1395, 0, 0.5378], ["N", "2a", 0.3815, 0, 0.1127], ["N", "2a", 0.5566, 0, 0.8377], ["N", "2a", 0.7257, 0, 0.333]], "relaxed_in": "r²SCAN", "starting_structure": "a calculated one, made by putting other elements into a structure from the Materials Project or the Crystallography Open Database and relaxing it with the learned potential PET-OMat"}, "ground_state": {"method": "r²SCAN", "program": "our DFT code", "energy_above_hull_meV_per_atom": 47, "magnetic_order": "none"}, "notes_on_the_results": {"notes": ["VASP then ran HSE06 on two of the defect's structures and on the perfect cell, with the atoms held. Those are the states that were stable in r²SCAN or might become so, and the hybrid hasn't tested any other charge. The valence-band top is the perfect cell's highest level, moved by r²SCAN's step from its k-point to the true top, and the gap of 2.3 eV is HSE06's by our DFT code.", "The study in r²SCAN has these doubts. At a charge of −1, but for the move of the conduction-band bottom to HSE06's, electrons are bound hardly more deeply than in the perfect crystal, if at all, and may lie on the host. So that charge isn't counted. Whether a charge more negative than +1 is stable isn't known, since that turns on an energy that this method can't give. The hybrid ran only on its structures, so a level beside a charge of −1 isn't settled here either.", "As the Fermi level rises through the gap, the defect's charge seems to go from +1 to −1. (+1/−1) isn't settled, and came out 2.30 eV above the valence-band top and 0.02 eV below the conduction-band bottom. It takes more than one electron at once, but there the charge 0 lies 0.00 eV higher by a hydrogen-like estimate, so near that a negative U isn't shown.", "Counting from the valence-band top, the study from r²SCAN's energies, in the same gap, has (+1/−1) at 2.28 eV. Not all of that study's levels are settled.", "At a charge of +1, it has 6 N at 2.36 to 2.65 Å, where Ca had 6 N at 2.47 to 2.72 Å. At a charge of −1, it has 6 N at 2.33 to 2.70 Å, where Ca had 6 N at 2.47 to 2.72 Å, and one N atom has moved 1.1 Å off its site.", "The 4f electrons of Er are held in the core, so any band edge, level or trapping that they would bring is left out. At a charge of −1 the extra electrons spread widely from each of the search's usual starting structures that settled in PBEsol, whose conduction band lies too low. So four distorted starting structures were relaxed again at a k-point where that band lies 0.77 eV higher. The lowest structure that kept those electrons localised was relaxed in r²SCAN at the usual k-point, and kept them there too.", "The remaining notes are on the crystal's structure and ground state.", "The crystal lies 47 meV per atom above another structure of this formula, one built by analogy with a form of CaMg₃SiN₄, in space group I4_1/a."]}, "run_times": {"this_property": ["Our DFT code, r²SCAN single point (9 atoms, 81 k-points): 13 s on 4 vCPUs (Intel Xeon).", "Our DFT code, HSE06 single point with band energies (9 atoms, 81 k-points, bands at 2 k-points): 62 s on 16 vCPUs (Intel Xeon).", "Our DFT code, r²SCAN single point with band energies (9 atoms, 192 k-points, bands at 4 k-points): 18 s on 4 vCPUs (Intel Xeon).", "Our DFT code, r²SCAN DFPT Γ-point phonons, permittivity and Born charges with their ground state (9 atoms, 144 k-points, further k-points of its own for the field's response): 4.3 min on 4 vCPUs (Intel Xeon Platinum 8259CL).", "pydefect, finite-size charge corrections, 13 runs: 2 to 3 s each on 4 vCPUs, summing to 28 s.", "Its runs, timed or not, include those on the perfect crystal, and the semilocal search for the defect's structures."]}}